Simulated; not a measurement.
{"property": "how strain changes a point defect's energies", "host": "rock-salt TiC", "formula": "TiC", "defect": "S on a site of Ti", "symbol": "S_Ti", "method": "Plane-wave PAW DFT, in a supercell of 128 sites with 6×6×6 k-points, Methfessel–Paxton smearing of 0.2 eV and the defect's own symmetry, at 0 K and without vibrations, dispersion or spin–orbit coupling. It started on that site and was rattled and relaxed, and no other site was searched. PBEsol relaxed the atoms to 0.005 eV/Å without strain, and to 0.01 at each strain of the series. r²SCAN and RPBE each moved the atoms again, without strain. Each method has its own lattice and elastic constants, and its cutoff's middle is 390 eV in PBEsol, 450 eV in r²SCAN and 390 eV in RPBE. Each relaxed cell was searched for lower electronic states of that symmetry. A strained one starts from the unstrained structure and magnetic order, so another form may come lower under strain. Dipoles come from the stress less the perfect supercell's, averaged over the defect's own symmetry.", "known_error": "On about 4×4×4 k-points the main method (PBEsol, or RPBE in Fe, Co and Ni) missed 63 measured volumes of solutes and vacancies in elemental metals by just over 25% of their mean size on average, with every clear sign right, which narrowly fails a mark that was set beforehand. It was worst in iron and for both vacancies that were checked, whose contractions came out about twice the measured ones. No compound was checked. The series' departures from straight lines depend on the k-mesh, and are unsure.", "definitions": "Strain and stress are positive in tension. The conventional cell's a lies along x and its b in the plane of x and y, and tensors are listed as xx, yy, zz, yz, xz and xy. The elastic dipole is minus the formation energy's slope in the strain, with the atoms' chemical potentials fixed. The relaxation volume is that energy's slope in the pressure, where 1 Å³ is 6.24 meV/GPa. It's the crystal's change of volume at a fixed number of sites. An atom's listed neighbours are only its nearest, and may leave out bonds that are over about a tenth longer. Under biaxial strain the crystal is a film on the named plane with a free face, and under uniaxial stress a bar along the named direction with free sides, both by linear elasticity.", "notes": [], "host_crystal": {"space_group": "Fm-3m", "a_b_c_Å": {"PBEsol": [4.293, 4.293, 4.293], "r²SCAN": [4.327, 4.327, 4.327], "RPBE": [4.359, 4.359, 4.359]}, "volume_per_atom_Å3": {"PBEsol": 9.89, "r²SCAN": 10.13, "RPBE": 10.36}, "bulk_modulus_GPa": {"PBEsol": 268, "r²SCAN": 263, "RPBE": 238}, "elastic_constants_in_PBEsol_GPa": {"C11": 556, "C12": 124, "C44": 173}}, "structure_in_PBEsol": {"point_group_within_0.04_Å": "3m", "in_words": "One S has 3 C at 1.80 Å, and lies 0.51 Å from a site of Ti, which in the perfect crystal has 6 neighbours at a mean 2.15 Å.", "nearest_atoms_Å": ["S 0.00 0.00 0.00", "C -0.27 1.76 0.27", "C 1.76 -0.27 0.27", "C -0.27 -0.27 -1.76"]}, "Bader_charges_and_volumes_in_PBEsol": "S +0.49 e and 10.7 Å³; the perfect host's C -1.66 e and 11.8 Å³; the perfect host's Ti +1.66 e and 8.0 Å³", "elastic_dipole_eV": {"PBEsol": [3.3, 3.3, 3.3, -1.2, -1.2, 1.2], "r²SCAN": [4.4, 4.4, 4.4, -1.5, -1.5, 1.5], "RPBE": [4.0, 4.0, 4.0, -1.3, -1.3, 1.3]}, "relaxation_volume_Å3": {"PBEsol": 2.0, "r²SCAN": 2.7, "RPBE": 2.7}, "slopes_of_the_formation_energy": {"meV_per_%_of_biaxial_strain": {"(0 0 1)": {"PBEsol": -52, "r²SCAN": -66, "RPBE": -61}}, "meV_per_%_of_strain_under_uniaxial_stress": {"[1 0 0]": {"PBEsol": -21, "r²SCAN": -27, "RPBE": -25}}}, "agreement_of_the_methods": "Each of the defect's volumes and slopes has 3 methods. Of the 3 that aren't close to zero, they agree on every sign, and their range is a median 22% of the largest size.", "series_in_PBEsol": {"hydrostatic_pressure": {"volume_change_%": [-1.5, 0.0, 1.5], "pressure_GPa": [4.15, 0.0, -3.89], "defect": {"change_in_formation_energy_meV": [47, 0, -53], "mean_distance_from_S_to_its_3_nearest_C_Å": [1.797, 1.799, 1.801]}}, "biaxial_strain_on_(0 0 1)": {"strain_%": [-2.0, -1.0, 0.0, 1.0, 2.0], "stress_GPa": [-14.02, -6.61, 0.0, 5.9, 11.16], "volume_change_per_unit_strain": 1.55, "defect": {"change_in_formation_energy_meV": [87, 48, 0, -55, -118], "mean_distance_from_S_to_its_3_nearest_C_Å": [1.794, 1.797, 1.799, 1.801, 1.803]}}, "uniaxial_stress_along_[1 0 0]": {"strain_%": [-1.0, 0.0, 1.0], "stress_GPa": [-5.38, 0.0, 4.84], "volume_change_per_unit_strain": 0.64, "defect": {"change_in_formation_energy_meV": [20, 0, -22], "mean_distance_from_S_to_its_3_nearest_C_Å": [1.798, 1.799, 1.8]}}}, "run_times": ["PBEsol relaxation, in the DFT code (128 atoms): 39 s on 32 vCPUs (AMD EPYC).", "PBEsol relaxation and search for lower states of the perfect supercell, in the DFT code (128 atoms): 54 s on 32 vCPUs (AMD EPYC).", "PBEsol relaxation and search for lower states, in the DFT code (128 atoms): 616 s on 32 vCPUs (Intel Xeon).", "PBEsol relaxations and searches for lower states under strain of the perfect supercell, in the DFT code, 3 runs (128 atoms): 163 to 793 s each on 32 vCPUs (AMD EPYC).", "PBEsol relaxations and searches for lower states under strain, in the DFT code, 3 runs (128 atoms): 683 to 4,328 s each on 32 vCPUs (AMD EPYC, Intel Xeon).", "r²SCAN relaxation and search for lower states of the perfect supercell, in the DFT code (128 atoms): 128 s on 32 vCPUs (AMD EPYC).", "r²SCAN relaxation and search for lower states, in the DFT code (128 atoms): 1,148 s on 32 vCPUs (Intel Xeon).", "RPBE relaxation and search for lower states of the perfect supercell, in the DFT code (128 atoms): 79 s on 32 vCPUs (AMD EPYC).", "RPBE relaxation and search for lower states, in the DFT code (128 atoms): 506 s on 32 vCPUs (Intel Xeon)."]}